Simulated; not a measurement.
{"formula": "Mn6AlP4", "space_group": "P-6m2", "property": "plasma frequency and Fermi velocity", "method": {"name": "r²SCAN", "program": "The DFT code and BoltzTraP2 26.3.1", "known_error": "In our tests on 28 metals, its plasma frequencies missed the measured ones by 13% in the median and were mostly too high, most of all in the magnets Fe and FeSn, at 1.7 and 2.6 times the measured."}, "notes": ["BoltzTraP2 interpolated the bands from 360 irreducible k-points. The sums over the Fermi surface are at 300 K, without spin–orbit coupling. The plasma frequency is Drude's, unscreened. All electrons are taken to have one mean free path λ, which isn't calculated. Correlations that make electrons heavier are left out.", "These are the figures of the magnetic order that is given, and can change much with that order.", "The remaining notes are on the crystal's structure and ground state.", "A non-collinear magnetic order, of which none was calculated, may be lower.", "r²SCAN can give a metal moments that are too large, or that the real one lacks, and can choose the wrong order."], "caution": "The crystal's structure or ground state is in some doubt; see the notes after the results.", "structure": {"cell": {"a": 6.967, "c": 3.3}, "sites": [["Mn", "3j", 0.533, 0.467, 0], ["Mn", "3k", 0.1978, 0.8022, 0.5], ["Al", "1a", 0, 0, 0], ["P", "1c", "1/3", "2/3", 0], ["P", "3k", 0.8227, 0.1773, 0.5]], "relaxed_in": "r²SCAN", "starting_structure": "a calculated one from the Alexandria database"}, "values": {"plasma_frequency_eV": 1.6, "rms_fermi_velocity_1e5_m_per_s": 1.6, "resistivity_times_mean_free_path_1e-16_ohm_m2": 34.5, "lowest_plasma_frequency_eV": 1.47, "highest_plasma_frequency_eV": 1.82, "resistivity_times_mean_free_path_along_best_axis_1e-16_ohm_m2": 27.6, "resistivity_times_mean_free_path_along_worst_axis_1e-16_ohm_m2": 39.5}, "ground_state": {"method": "r²SCAN", "program": "dft", "energy_above_hull_meV_per_atom": 106, "magnetic_order": "antiferromagnetic", "kind_of_order_is_decided_in_this_method": false}, "notes_on_the_results": {"notes": ["The plasma frequency is 1.47 eV in the ab plane and 1.82 along c, with a root mean square of 1.60. On their own k-mesh, these sums have 0.48 states per eV and atom at the Fermi level.", "The resistivity times λ is 39.5 × 10⁻¹⁶ Ω m² in the ab plane and 27.6 along c, with a harmonic mean of 34.5.", "The remaining notes are on the crystal's structure and ground state.", "The magnetic order is undecided, since the lowest states are too close to rank with confidence.", "In its magnetic order, a distortion strains the crystal by up to 0.5% and shifts atoms by up to 0.03 Å, which is averaged out in the structure that is given."]}, "run_times": {"this_property": ["r²SCAN single point with band energies, 5 runs (22 atoms, 360 k-points, spin-polarised): from 55 s (bands at 60 k-points) to 2.3 min (bands at 320 k-points) on 16 vCPUs (AMD EPYC), summing to 8.9 min.", "BoltzTraP2, band interpolation and Boltzmann transport, 3 runs (22 atoms, 20 bands): from 4 s (60 irreducible k-points) to 5 s (360 irreducible k-points) on 4 vCPUs (AMD EPYC), summing to 13 s.", "Together these used 2.4 vCPU-hours."]}}